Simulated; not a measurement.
{"formula": "BiCu3S3", "space_group": "P2_12_12_1", "property": "the electronic and static permittivities, Born charges and optical vibrations at Γ", "method": {"name": "the dielectric response, starting from the crystal as relaxed in HSE06", "program": "our DFT code", "as_run": ["Our DFT code calculated the response to a field and the vibrations at Γ by perturbation theory in HSE06, for the relaxed crystal. The force constants come from a coarser k-mesh than usual, and are corrected by the change that r²SCAN shows between the two."], "in_general": "Perturbation theory gives the electronic permittivity and, except in most magnets, the Born charges. Where it can't take the ground state's functional, another stands in. Harmonic vibrations give the ions' part. Against measurements, r²SCAN's electronic permittivity was typically 5% off (HSE06's 2%), at worst 31% high or 66% low, and the top frequency 3%. Across 120 crystals, r²SCAN's static permittivity was typically 4% off below 20, and 21% above. Our DFT code gives the electrons' response and force constants. A repeat uses VASP. Our own scripts take slopes where runs give only forces or Berry phases, impose symmetry and sum rules, find the modes, and apply Gonze and Lee's formulas.", "caveats": ["Those differ slightly, which adds to the error of any difference between the runs, and can by itself fail a check."]}, "notes": ["Our DFT code calculated the response to a field and the vibrations at Γ by perturbation theory in HSE06, for the relaxed crystal. The force constants come from a coarser k-mesh than usual, and are corrected by the change that r²SCAN shows between the two."], "caution": "Some of these results are doubtful; see the notes after them.", "values": {"electronic_permittivity": null, "static_permittivity": null, "refractive_index": null, "birefringence": null, "lowest_optical_vibration_at_Γ_in_cm⁻¹": null, "highest_vibration_at_Γ_without_the_longitudinal_shift_in_cm⁻¹": null, "highest_vibration_at_Γ_with_the_longitudinal_shift_in_cm⁻¹": null}, "structure": {"cell": {"a": 6.786, "b": 7.94, "c": 10.371}, "sites": [["Bi", "4a", 0.1279, 0.2071, 0.2611], ["Cu", "4a", 0.0232, 0.5629, 0.5407], ["Cu", "4a", 0.0781, 0.1877, 0.5979], ["Cu", "4a", 0.1455, 0.3536, 0.9051], ["S", "4a", 0.0803, 0.8133, 0.4293], ["S", "4a", 0.0923, 0.8305, 0.0615], ["S", "4a", 0.1102, 0.5569, 0.7529]], "relaxed_in": "HSE06", "starting_structure": "a measured one from the Crystallography Open Database"}, "notes_on_the_results": {"notes": ["This tool's values are printed only as calculated, and are too unsure to count as results. The response to a field didn't converge with the k-points of our usual mesh, and no finer one was run.", "Electronic permittivity ε∞, with the ions held: 7.69 along a, 7.00 along b and 8.23 along c, with a mean of 7.64. Well below the gap and above the vibrations, the mean gives a refractive index of 2.764, and the birefringence is 0.222.", "Born charges in e, as means over directions, with their range over an element's sites: Bi +3.10, Cu +0.71 to +0.73, S −1.87 to −1.68.", "Static permittivity, with the ions free and the cell held: 10.3 along a, 9.43 along b and 12.8 along c, with a mean of 10.8. Of the 3.21 that the ions add to the mean, 0.42 comes from the vibration at 31 cm⁻¹ (kinetic energy 77% Cu and 15% S), 0.41 from that at 264 cm⁻¹ (85% S) and 0.34 from that at 235 cm⁻¹ (77% S and 21% Cu). The polar vibrations' mean frequency, weighted by what each adds and taken over inverse squares, is 72 cm⁻¹.", "Optical vibrations at Γ, without the longitudinal shift, run from 22 to 340 cm⁻¹, and number 81. The lowest one's kinetic energy is 49% Bi, 35% Cu and 16% S, and the highest one's 91% S. With the field that a long polar wave brings, the highest frequency in any direction is 342 cm⁻¹."], "on_the_method": {"caveats": ["This tool's values are printed only as calculated, and are too unsure to count as results."]}}, "run_times": {"this_calculation": ["Our DFT code, HSE06 DFPT Γ-point phonons with their ground state (28 atoms, 8 k-points): 16 min on 32 vCPUs (AMD EPYC).", "Our DFT code, r²SCAN DFPT Γ-point phonons with their ground state, 2 runs (28 atoms): 1.7 min (8 k-points) and 4.0 min (54 k-points) on 16 vCPUs (AMD EPYC).", "Our DFT code, HSE06 single point (28 atoms, 24 k-points): 1.7 min on 16 vCPUs (AMD EPYC).", "Our DFT code, HSE06 DFPT permittivity and Born charges with their ground state (28 atoms, 24 k-points): 39 min on 32 vCPUs (AMD EPYC).", "Our DFT code, r²SCAN DFPT permittivity and Born charges with their ground state (28 atoms, 24 k-points): 11 min on 16 vCPUs (Intel Xeon).", "Our DFT code, r²SCAN DFPT permittivity and Born charges with their ground state (28 atoms, 54 k-points, further k-points of its own for the field's response): 8.4 min on 16 vCPUs (Intel Xeon).", "Together these used 36 vCPU-hours."]}}